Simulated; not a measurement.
{"formula": "CsAg5Te3", "space_group": "P4_2/mnm", "property": "relaxed structure and ground state", "method": {"name": "r²SCAN-L", "program": "VASP 6.6.1", "in_general": "The crystal is relaxed with density functional theory in VASP, a plane-wave PAW code, using r²SCAN-L, a meta-GGA functional that takes the density's Laplacian in place of the orbitals' kinetic energy, with spin. DFT starts from a learned potential's guess (PET-MAD or PET-OMat) where that lies near the starting structure, and from the starting structure too where the guess goes far. A few collinear magnetic orders are tried wherever a moment survives, and the relaxation keeps the starting symmetry unless such an order lowers it. All this is at 0 K, for perfectly ordered crystals, without zero-point energy, spin–orbit coupling, a Hubbard U or long-range dispersion forces. VASP gives the energies, forces and stresses, and our own optimiser moves the atoms and the cell, with the stress corrected for the finite cutoff. With moments it converges badly in VASP at these settings. In our tests on 16 small magnets a tenth of its runs failed, and only four crystals had a result after four or more hours on 16 CPUs. Four elements that it doesn't take here converged in it to energies that seem too low by over 0.1 eV per atom, and a compound could do the same.", "caveats": ["Spin–orbit coupling, which is left out, may narrow or close this gap. In our tests on 257 tellurides, pooled over methods from PBE and r²SCAN to hybrids and G₀W₀, it took 0.2 eV off the gap in the median, and up to 0.6.", "In our tests this functional took one or more elements, which it isn't run on, to energies that seem too low by over 0.1 eV per atom. A compound could do the same."]}, "values": {"volume_Å3_per_atom": 28.36, "density_g_per_cm3": 6.86, "formation_energy_eV_per_atom": -0.349, "band_gap_eV": 0.21, "least_direct_gap_eV": 0.21, "magnetic_order": "none"}, "structure": {"cell": {"a": 14.85, "c": 4.629}, "sites": [["Cs", "4f", 0.1118, 0.1118, 0], ["Ag", "4g", 0.1786, 0.8214, 0], ["Ag", "8i", 0.0156, 0.3969, 0], ["Ag", "8i", 0.212, 0.4174, 0], ["Te", "4f", 0.3993, 0.3993, 0], ["Te", "8i", 0.1741, 0.6154, 0]], "relaxed_in": "r²SCAN-L", "starting_structure": "a measured one from the Crystallography Open Database", "before_relaxation": {"space_group": "P4_2/mnm", "cell": {"a": 14.672, "c": 4.601}, "sites": [["Cs", "4f", 0.1133, 0.1133, 0], ["Ag", "4g", 0.1762, 0.8238, 0], ["Ag", "8i", 0.0177, 0.3955, 0], ["Ag", "8i", 0.2142, 0.4184, 0], ["Te", "4f", 0.4003, 0.4003, 0], ["Te", "8i", 0.1721, 0.6154, 0]]}}, "measured": ["Measured at an unlisted temperature: a = 14.672 Å and c = 4.601 Å (Li et al., Journal of Alloys and Compounds, 1995; COD 1509919). The relaxed volume is 3.1% larger. In the measured cell, the relaxed fractional coordinates put every atom within 0.05 Å of its measured place."], "notes_on_the_results": {"notes": ["Relaxed CsAg₅Te₃: space group P4_2/mnm, 36 atoms in the primitive cell, 28.36 Å³ per atom, 6.86 g/cm³", "Neighbours: Cs has 8 Te (4 at 3.92 and 4 at 3.93 Å) [CsTe₈ cube]. Ag1 has 4 Te (2 at 2.83 and 2 at 3.06 Å) and 4 Ag at 3.17 Å [AgTe₄ tetrahedron, angles 93 to 114°]. Ag2 has 3 Te (1 at 2.82 and 2 at 2.94 Å) and 8 Ag at 2.93 to 3.19 Å. Ag3 has 4 Te (1 at 2.79, 1 at 2.99 and 2 at 3.04 Å) and 5 Ag (1 at 2.93, 2 at 3.17 and 2 at 3.18 Å) [AgTe₄ tetrahedron, angles 99 to 115°]. Te1 has 4 Ag (2 at 2.79 and 2 at 2.83 Å) and 4 Cs at 3.92 Å [TeAg₄Cs₄ square antiprism]. Te2 has 7 Ag at 2.82 to 3.06 Å and 2 Cs at 3.93 Å.", "Formation energy: −0.349 eV per atom, from bcc Cs (space group Im-3m), fcc Ag (space group Fm-3m) and trigonal Te (space group P3_121).", "Magnetism: no moments survive from a start with parallel spins.", "Band gap (r²SCAN-L): 0.21 eV, direct, at Γ. Spin–orbit coupling, which is left out, may narrow or close this gap. In our tests on 257 tellurides, pooled over methods from PBE and r²SCAN to hybrids and G₀W₀, it took 0.2 eV off the gap in the median, and up to 0.6."]}, "run_times": {"this_calculation": ["The learned potential PET-MAD, first guess at the structure, which DFT may not use (36 atoms): 12 s on 4 vCPUs (AMD EPYC).", "VASP, r²SCAN-L single point, 3 runs (36 atoms): from 41 min (6 k-points, spin-polarised, light settings) to 3.0 h (32 k-points) on 16 vCPUs (AMD EPYC), summing to 4.4 h.", "The learned potential PET-OMat, finite-difference Hessian to precondition DFT's relaxation (36 atoms): 14 s on 4 vCPUs (AMD EPYC).", "VASP, r²SCAN-L relaxation (36 atoms, 12 k-points, 4 steps): 1.9 h on 16 vCPUs (AMD EPYC).", "VASP, r²SCAN-L single point with band energies (36 atoms, 20 k-points, bands at 42 k-points): 2.1 h on 16 vCPUs (Intel Xeon).", "Together these used 135 vCPU-hours."]}}